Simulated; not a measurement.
{"formula": "C5H13KN2O9P2", "space_group": "P-1", "property": "effective masses", "method": {"name": "r²SCAN+rVV10 without spin–orbit coupling or phonons, as the bare bands' conductivity masses, averaged over each edge's carriers at 300 K", "program": "The DFT code and BoltzTraP2 26.3.1"}, "notes": ["A carrier's mass is the harmonic mean over directions.", "The distance to the next band is the least at one k-point, among the states within 0.1 eV of the edge.", "Values are capped at 50 mₑ. A heavier mass is only rough, and the interpolation's noise can make it far too light.", "Coordinates of k are in the reciprocal axes of the conventional cell.", "The remaining notes are on the crystal's structure and ground state.", "The gap in r²SCAN+rVV10 is typically 20 to 30% too narrow, by our tests."], "caution": "Some of these results are doubtful; see the notes after them.", "values": {"electron_mass_mₑ": 3.0, "electron_masses_by_direction_mₑ": {"at 3° from b": 1.6, "at 6° from a": 2.9, "normal to the ab plane": "over 50"}, "electron_mass_within_layers_mₑ": 2.0, "electron_density_of_states_mass_mₑ": 3.4, "effective_density_of_conduction_states_at_300_K_per_cm3": 1.6e+20, "conduction_bottom_at": "zone-boundary point k = (0, 0.5, 0)", "distance_to_the_next_conduction_band_eV": 0.62, "hole_mass_mₑ": 7.3, "hole_masses_by_direction_mₑ": {"at 2° from a": 2.7, "at 4° from the normal to the ab plane": 27, "at 4° from b": "over 50"}, "hole_mass_within_layers_mₑ": 5.3, "hole_density_of_states_mass_mₑ": 8.6, "effective_density_of_valence_states_at_300_K_per_cm3": 6.3e+20, "valence_top_at": "Γ", "distance_to_the_next_valence_band_eV": 0.06}, "structure": {"cell": {"a": 6.864, "b": 6.852, "c": 13.231, "alpha": 94.15, "beta": 104.1, "gamma": 93.01}, "sites": [["K", "2i", 0.2029, 0.2911, 0.4488], ["C", "2i", 0.2543, 0.2291, 0.9809], ["C", "2i", 0.2734, 0.2893, 0.8877], ["C", "2i", 0.3584, 0.8273, 0.2419], ["C", "2i", 0.4219, 0.7379, 0.0129], ["C", "2i", 0.4282, 0.6443, 0.1907], ["P", "2i", 0.2135, 0.7464, 0.3348], ["P", "2i", 0.426, 0.9942, 0.6946], ["O", "2i", 0.0055, 0.7913, 0.8301], ["O", "2i", 0.0868, 0.5618, 0.2847], ["O", "2i", 0.1, 0.9168, 0.3621], ["O", "2i", 0.1726, 0.5621, 0.6003], ["O", "2i", 0.2253, 0.9116, 0.1593], ["O", "2i", 0.2617, 0.1252, 0.6362], ["O", "2i", 0.3578, 0.8959, 0.7802], ["O", "2i", 0.3776, 0.6907, 0.4325], ["O", "2i", 0.4911, 0.8534, 0.618], ["N", "2i", 0.4459, 0.2143, 0.041], ["N", "2i", 0.4771, 0.3092, 0.8933], ["H", "2i", 0.0378, 0.3369, 0.2088], ["H", "2i", 0.1234, 0.8381, 0.8066], ["H", "2i", 0.1181, 0.5168, 0.6566], ["H", "2i", 0.123, 0.1955, 0.0092], ["H", "2i", 0.1147, 0.1041, 0.6423], ["H", "2i", 0.1612, 0.3217, 0.8195], ["H", "2i", 0.1552, 0.0208, 0.1842], ["H", "2i", 0.2933, 0.6468, 0.6307], ["H", "2i", 0.2607, 0.739, 0.9852], ["H", "2i", 0.2961, 0.544, 0.1562], ["H", "2i", 0.4004, 0.7756, 0.5007], ["H", "2i", 0.465, 0.4287, 0.752], ["H", "2i", 0.4936, 0.1658, 0.1164]], "relaxed_in": "r²SCAN+rVV10", "starting_structure": "a measured one from the Crystallography Open Database"}, "ground_state": {"method": "r²SCAN+rVV10", "program": "dft", "energy_above_hull_meV_per_atom": 177, "magnetic_order": "none"}, "notes_on_the_results": {"notes": ["Electrons, whose edge lies at the zone-boundary point k = (0, 0.5, 0): 1.55 mₑ at 3° from b, 2.90 at 6° from a and 1700 normal to the ab plane, with a harmonic mean of 3.03. Within the layers the mass runs from 1.55 mₑ at 3° from b to 2.90 at 6° from a, with a harmonic mean of 2.02. Their density-of-states mass, with all bands and valleys, is 3.44 mₑ. At the edge's own wavevector, the next band lies 0.79 eV higher. Among the states within 0.1 eV of the edge, that vertical distance falls to about 0.62 eV.", "The valence band comes within 0.02 eV of its top at the zone-boundary point k = (0, 0.5, 0) too.", "Holes, whose edge lies at Γ: 2.70 mₑ at 2° from a, 27.3 at 4° from the normal to the ab plane and 200 at 4° from b, with a harmonic mean of 7.27. Within the layers the mass runs from 2.70 mₑ along a to 200 at 3° from b, with a harmonic mean of 5.33, or 5.12 with the heavier counted as 50. Their band comes within 0.02 eV of that edge at the zone-boundary point k = (0, 0.5, 0), where the gap counts as direct. Their density-of-states mass, with all bands and valleys, is 8.57 mₑ. At the edge's own wavevector, the next band lies 0.09 eV lower. Among the states within 0.1 eV of the edge, that vertical distance falls to about 0.06 eV."], "on_the_method": {"known_error": "We have no test on bands as narrow as its electrons' and holes', whose masses depend strongly on the functional, and whose real carriers often hop as small polarons."}}, "run_times": {"this_property": ["r²SCAN+rVV10 single point with band energies, 5 runs (64 atoms, 24 k-points): from 13 s (bands at 1 k-point) to 66 s (bands at 320 k-points) on 16 vCPUs (AMD EPYC), summing to 3.5 min.", "BoltzTraP2, band interpolation and Boltzmann transport (64 atoms, 5 bands, 308 irreducible k-points): 3 s on 4 vCPUs (Intel Xeon).", "Together these used 56 vCPU-minutes."]}}